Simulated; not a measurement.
{"formula": "Ba2GeSe5", "space_group": "P2_1/c", "property": "electric field gradients and quadrupole couplings", "method": {"name": "r²SCAN+rVV10", "program": "dft", "known_error": "In our tests on 74 crystals, 83 quadrupole couplings of various elements lay typically 10% from the measured ones, and within 25% four times in five, though small ones can be far off."}, "notes": ["The gradients are for atoms at rest. Vzz is the tensor's principal value of largest size. A coupling is the size of eQVzz/h, for the isotope's tabulated quadrupole moment Q (Stone, IAEA, INDC(NDS)-0833, 2021). A site's number counts its element's sites in the structure's order.", "The remaining notes are on the crystal's structure and ground state.", "The gap in r²SCAN+rVV10 is typically 20 to 30% too narrow, by our tests."], "caution": "Some of these results are doubtful; see the notes after them.", "values": {"sites": {"Ba1": {"Vzz_1e21_V_per_m2": 8.1, "asymmetry": 0.5, "Vzz_axis": "at 67° to its shortest bond (to Se)", "isotope": "137Ba", "quadrupole_coupling_size_MHz": 46.2, "highest_NQR_line_MHz": 24.1}, "Ba2": {"Vzz_1e21_V_per_m2": 4.35, "asymmetry": 0.92, "Vzz_axis": "at 87° to its shortest bond (to Se)", "isotope": "137Ba", "quadrupole_coupling_size_MHz": 24.8, "highest_NQR_line_MHz": 14.0}, "Ge": {"Vzz_1e21_V_per_m2": 5.5, "asymmetry": 0.35, "isotope": "73Ge", "quadrupole_coupling_size_MHz": 26.1, "highest_NQR_line_MHz": 4.31}, "Se1": {"Vzz_1e21_V_per_m2": 64.1, "asymmetry": 0.05}, "Se2": {"Vzz_1e21_V_per_m2": -43.9, "asymmetry": 0.77}, "Se3": {"Vzz_1e21_V_per_m2": 37.0, "asymmetry": 0.18}, "Se4": {"Vzz_1e21_V_per_m2": 38.2, "asymmetry": 0.02}, "Se5": {"Vzz_1e21_V_per_m2": 37.4, "asymmetry": 0.15}}}, "structure": {"cell": {"a": 9.339, "b": 8.816, "c": 12.459, "beta": 113.45}, "sites": [["Ba", "4e", 0.035, 0.1241, 0.3441], ["Ba", "4e", 0.4244, 0.1349, 0.1748], ["Ge", "4e", 0.339, 0.7044, 0.9839], ["Se", "4e", 0.0599, 0.2418, 0.5998], ["Se", "4e", 0.1539, 0.5867, 0.4517], ["Se", "4e", 0.2707, 0.6294, 0.7884], ["Se", "4e", 0.2854, 0.5165, 0.0966], ["Se", "4e", 0.4158, 0.1854, 0.9082]], "relaxed_in": "r²SCAN+rVV10", "starting_structure": "a guess, made by putting other elements into another crystal's structure, and relaxing or resizing it with learned potentials"}, "ground_state": {"method": "r²SCAN+rVV10", "program": "dft", "energy_above_hull_meV_per_atom": 0, "magnetic_order": "none"}, "notes_on_the_results": {"notes": ["Where the asymmetry is near 1, Vzz's sign and axis say little."]}, "run_times": {"this_property": ["r²SCAN+rVV10 single point with electric field gradients (32 atoms, 48 k-points): 38 s on 16 vCPUs (AMD EPYC)."]}}